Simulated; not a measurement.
{"formula": "V12Sn3Sb", "space_group": "Pmmm", "property": "a calculation that gave no result", "of": {"calculation": "magnetocrystalline anisotropy", "settings": {"functional": "r2SCAN", "self-consistent": false}}, "method": {"name": "magnetocrystalline anisotropy, for the crystal as relaxed in r²SCAN", "program": "dft"}, "notes": ["The remaining notes are on the crystal's structure and ground state.", "r²SCAN can give a metal moments that are too large, or that the real one lacks, and can choose the wrong order."], "caution": "The crystal's structure or ground state is in some doubt; see the notes after the results.", "structure": {"cell": {"a": 4.971, "b": 4.98, "c": 9.972}, "sites": [["V", "2m", 0, 0.2481, 0], ["V", "2n", 0, 0.2538, 0.5], ["V", "2s", 0.5, 0, 0.1245], ["V", "2s", 0.5, 0, 0.3768], ["V", "4x", 0.2502, 0.5, 0.2534], ["Sn", "1f", 0.5, 0.5, 0], ["Sn", "2q", 0, 0, 0.2522], ["Sb", "1h", 0.5, 0.5, 0.5]], "relaxed_in": "r²SCAN", "starting_structure": "a calculated one, made by putting other elements into a structure from the Materials Project or the Crystallography Open Database and relaxing it with the learned potential PET-OMat"}, "ground_state": {"method": "r²SCAN", "program": "dft", "energy_above_hull_meV_per_atom": 16, "magnetic_order": "antiferromagnetic"}, "notes_on_the_results": {"notes": ["The anisotropy is not settled, since the spins' response to spin–orbit coupling comes out unstable. An unstable response may be the method's fault, or the calculated collinear order may be no minimum.", "The remaining notes are on the crystal's structure and ground state.", "In its magnetic order, a distortion shifts atoms by up to 0.05 Å, which is averaged out in the structure that is given."]}, "run_times": {"this_calculation": ["r²SCAN single point with force-theorem magnetic anisotropy, stopped by an error, 3 runs (16 atoms, 160 k-points, spin-polarised): 9.9 to 25 min each on 16 vCPUs (Intel Xeon), summing to 45 min."]}}